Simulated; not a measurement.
{"formula": "Ni4Au2Si7", "space_group": "C2/m", "property": "surface energy and work function", "of": {"face": "(0 1 0)", "termination": "Ni4Au2Si7, with Ni4Au2Si7 at 1.88 Å beneath it as cut"}, "method": {"name": "r²SCAN on a slab", "program": "dft", "known_error": "In our r²SCAN tests, work functions were 0.2 eV too low on average and up to 0.7 (37 faces of 16 crystals), and five elements' mean surface energies within 21% of measurement; compounds' are untested."}, "notes": ["The slab has no spin, so any moment that Ni would take up at the face is left out.", "The surface stress is rough: in our test on one face of a metal, it went from 0.8 to 1.9 N/m with the mesh and the thickness.", "The cut breaks 16.8 Ni–Si (2.29 to 2.32 Å), 8.4 Au–Si (2.68 to 2.99 Å) and 2.1 Au–Au (3.05 Å) bonds per nm², for the two new faces together.", "The slab is bare and stoichiometric. A learned potential (PET-OMat) chose its cut and starting positions, from which r²SCAN relaxed it. A reconstruction may have been missed, and no other thickness was tried.", "The values leave out spin–orbit coupling."], "values": {"surface_energy_J_per_m2": 1.47, "work_function_eV": 4.92, "tensile_surface_stress_averaged_over_directions_N_per_m": 1.7, "outer_atoms_move_out_from_slab_middle_A": {"Si": 0.02, "Ni": -0.01, "Au": -0.29}}, "structure": {"cell": {"a": 12.775, "b": 3.757, "c": 7.938, "beta": 109.98}, "sites": [["Ni", "4i", 0.1552, 0, 0.588], ["Ni", "4i", 0.4943, 0, 0.8318], ["Au", "4i", 0.3066, 0, 0.9067], ["Si", "2a", 0, 0, 0], ["Si", "4i", 0.0051, 0, 0.3353], ["Si", "4i", 0.3345, 0, 0.5755], ["Si", "4i", 0.3468, 0, 0.2421]], "relaxed_in": "r²SCAN", "starting_structure": "a calculated one from the Materials Project", "slab": {"atoms": 78, "thickness_A": 11.3, "surface_cell": {"a": 7.94, "b": 12.53, "gamma": 106.6}}}, "ground_state": {"method": "r²SCAN", "program": "dft", "energy_above_hull_meV_per_atom": 0, "magnetic_order": "none"}, "run_times": {"this_property": ["The learned potential PET-OMat, first guess at the structure, which DFT may not use (13 atoms): 8 s on 4 vCPUs (AMD EPYC).", "The learned potential PET-OMat, screening and relaxations of candidate slabs, 3 runs (at most 112 atoms): from 41 s (1 face) to 6.4 min (15 faces) on 16 vCPUs (Intel Xeon), summing to 9.3 min.", "r²SCAN relaxation in a fixed cell, 4 runs (cell with vacuum): from 32 s (26 atoms, 50 k-points, 5 steps) to 1.9 min (52 atoms, 30 k-points, 5 steps) on 16 vCPUs (AMD EPYC), summing to 5.2 min.", "r²SCAN single point, 8 runs: from 26 s (26 atoms, 105 k-points, cell with vacuum) to 2.6 min (52 atoms, 72 k-points, cell with vacuum) on 16 vCPUs (AMD EPYC), summing to 11 min.", "Together these used 6.8 vCPU-hours.", "These runs were for 4 cuts of its faces together."]}}